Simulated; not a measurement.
{"formula": "Mo2Ga2C", "space_group": "P6_3/mmc", "property": "orbital make-up of the electronic states", "method": {"name": "r²SCAN, with Löwdin's projections of the states", "program": "our DFT code", "known_error": "In our tests on 61 crystals, our DFT code and VASP agreed within 0.05 eV on a centre and 1 point on a share nine times in ten, but another choice of orbitals often changes a share by 10 to 60% of itself, and typically moves a centre by 0.1 eV, or by 0.3 for an early metal's d and 0.7 for a metal's p."}, "notes": ["Our DFT code projects the states on free atoms' orbitals, made orthogonal by Löwdin's method, and our own script averages over energy, so counts and shares are approximate.", "A shell's centre is the mean energy of the middle 80% of its filled states, over all its element's atoms, and its marks are the means around their 10% and 90% points. Its count includes its share of the bonds, so a formally empty shell has one too.", "Energies are from the Fermi level, and states are counted down to −17 eV. A shell may have gaps between its marks, so its centre is a mean and needn't be a level. Weight in a distant band can pull a mark far out, and the centre too.", "Densities of states are of both spins, and are converged to about 5%, except beside narrow peaks and in dips. Those at the Fermi level are averaged over about 0.1 eV, so beside a steep edge they take in its tail.", "The rest of the states lies in shells that aren't named, such as most elements' outer s, or in no orbital, as between the atoms. Most metals' empty p shells aren't projected on, so their neighbours' counts and shares take in part of that weight."], "values": {"filled_shells": {"Mo 4d": {"electrons_per_atom": 5.2, "centre_eV": -3.34, "lower_mark_eV": -7.8, "upper_mark_eV": -0.5}, "Ga 4s": {"electrons_per_atom": 1.1, "centre_eV": -6.25, "lower_mark_eV": -9.3, "upper_mark_eV": -2.7}, "Ga 4p": {"electrons_per_atom": 2.0, "centre_eV": -3.36, "lower_mark_eV": -8.0, "upper_mark_eV": -0.9}, "C 2p": {"electrons_per_atom": 3.1, "centre_eV": -5.6, "lower_mark_eV": -7.0, "upper_mark_eV": -3.8}}, "states_at_the_fermi_level_per_eV_per_atom": 0.35, "mean_states_per_eV_per_atom_in_ranges_from_the_fermi_level": {"−1.5 to 0 eV": 0.51, "−0.3 to 0 eV": 0.61, "0 to 0.3 eV": 0.23, "0 to 1.5 eV": 0.49}, "shares_at_the_fermi_level_percent": {"Mo 4d": 83, "Ga 4p": 12, "C 2p": 2, "Ga 4s": 1, "the rest": 2}, "states_at_the_fermi_level_per_eV_per_atom_of_its_element": {"Mo 4d": 0.73, "Ga 4s": 0.01, "Ga 4p": 0.11, "C 2p": 0.034}}, "structure": {"cell": {"a": 3.048, "c": 17.961}, "sites": [["Mo", "4f", "1/3", "2/3", 0.0652], ["Ga", "4f", "1/3", "2/3", 0.6817], ["C", "2a", 0, 0, 0]], "relaxed_in": "r²SCAN", "starting_structure": "a calculated one from the Materials Cloud three-dimensional crystals database, as copied in the data set Massive Atomic Diversity"}, "ground_state": {"method": "r²SCAN", "program": "our DFT code", "energy_above_hull_meV_per_atom": 22, "magnetic_order": "none"}, "notes_on_the_results": {"notes": ["Within 1.5 eV of the Fermi level the density of states, per eV and atom and averaged over about 0.1 eV, is highest (1.00) at +1.25 eV. Within 1.5 eV of the Fermi level it is lowest (0.19) at +0.25 eV."]}, "run_times": {"this_property": ["Our DFT code, r²SCAN single point with density of states (10 atoms, 507 k-points, 2,500-point k-mesh for the density of states): 11 s on 16 vCPUs (AMD EPYC)."]}}